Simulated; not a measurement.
{"formula": "Cu2Al2SeS3", "space_group": "C2", "property": "point defect", "of": {"defect": "Si on Al's site"}, "method": {"name": "DD-RSH-CAM supercell at one k-point, with the atoms held where r²SCAN left them after a search in PBEsol, and corrected for its size", "program": "VASP 6.6.1, with our DFT code for the band gap and the permittivities, and pydefect 0.10.1 for the correction", "known_error": "Seventeen donors' levels were 0.19 eV from measured ones on average, but the six deeper than 0.1 eV were 0.4 off and the worst 1.7."}, "notes": ["Charges from +1 to −3 were calculated, in a supercell of 48 atoms whose images lie 10.0 Å apart. There, at one mean-value k-point, away from Γ, VASP relaxed 19 defect structures with PBEsol, and then, with r²SCAN, the best at each charge that the defect held. A relaxation stops, often at its first step in the second functional, once it is predicted to gain under 4 meV more in the first or 8 meV in the second, and that gain is counted. One that runs out of steps may have up to 50 meV left. The size correction (after Kumagai and Oba) uses a static permittivity of 8.1 to 8.4 by axis.", "Only the nearest neighbours are listed, so longer bonds may be left out.", "The remaining notes are on the crystal's structure and ground state.", "r²SCAN puts Cu's and Ag's filled d levels too high, so such a compound's gap is typically 0.6 to 1.1 eV too narrow, and can close."], "caution": "Some of these results are doubtful; see the notes after them.", "structure": {"cell": {"a": 11.871, "b": 5.365, "c": 5.369, "beta": 116.57}, "sites": [["Cu", "4c", 0.1321, 0, 0.8676], ["Al", "4c", 0.1274, 0.5205, 0.3839], ["Se", "2a", 0, 0.2625, 0], ["S", "2b", 0, 0.7578, 0.5], ["S", "4c", 0.2501, 0.2652, 0.7413]], "relaxed_in": "r²SCAN", "starting_structure": "a calculated one from the Open Quantum Materials Database"}, "values": {"host_band_gap_eV": 3.61, "stable_charges": [1, -1], "further_charges_may_be_stable": true, "transition_levels": [{"charges": "+1/-1", "above_valence_band_eV": 2.76, "below_conduction_band_eV": 0.85}]}, "ground_state": {"method": "r²SCAN", "program": "our DFT code", "energy_above_hull_meV_per_atom": 5, "magnetic_order": "none"}, "notes_on_the_results": {"notes": ["VASP then ran DD-RSH-CAM on six of the defect's structures and on the perfect cell, with the atoms held. Those are the states that were stable in r²SCAN or might become so, and the hybrid hasn't tested any other charge. The valence-band top is the perfect cell's highest level, moved by r²SCAN's step from its k-point to the true top, and the gap of 3.6 eV is DD-RSH-CAM's by our DFT code. DD-RSH-CAM's share of exact exchange falls from 100% at short range to 16% at long range, which is the inverse of the crystal's electronic permittivity, and is half way between at 0.4 Å. In our tests DD-RSH-CAM gives Cu₂O its measured gap, but makes those of CuCl, CuBr and CuI 0.5 to 0.8 eV too wide.", "As the Fermi level rises through the gap, the defect's charge goes from +1 to −1. (+1/−1) lies 2.76 eV above the valence-band top and 0.85 eV below the conduction-band bottom. It takes more than one electron at once, but there the charge 0 lies 0.07 eV higher, so near that a negative U isn't shown.", "Counting from the valence-band top, the study from r²SCAN's energies, in HSE06's gap of 2.8 eV, has (+1/0) at 1.95 eV; (0/−1) unsettled at 2.42 eV. That puts (+1/0) 0.90 eV below HSE06's conduction-band bottom. That study's energy at a charge of 0 isn't plain r²SCAN's, whose self-interaction tends to spread a carrier. The trapped electron's energy is taken from its orbital, as calculated in the same structure without that carrier. Not all of that study's levels are settled.", "At a charge of +1, it has 3 S at 2.18 Å and 1 Se at 2.30 Å, where Al had 3 S at 2.27 Å and 1 Se at 2.38 Å. At a charge of −1, it has 3 S at 2.32 to 2.36 Å and 2 Cu at 2.56 to 2.80 Å, where Al had 3 S at 2.27 Å and 1 Se at 2.38 Å (of which 1 Se is now 3.47 Å away), and lies 1.3 Å off the site.", "With self-interaction taken out, the study in r²SCAN traps an electron 0.90 eV from the conduction-band bottom, at a charge of 0. Methods can differ by half an eV or more on such a carrier, even on one structure."]}, "run_times": {"this_property": ["Our DFT code, r²SCAN DFPT permittivity and Born charges with their ground state (8 atoms, 96 k-points, further k-points of its own for the field's response): 26 s on 16 vCPUs (AMD EPYC).", "Our DFT code, RPA@r²SCAN dielectric matrix at one q-point with its ground state (8 atoms, 4 k-points, 638 empty bands, 150 eV screening cutoff): 16 s on 16 vCPUs (AMD EPYC).", "Our DFT code, DD-RSH-CAM single point (8 atoms, 60 k-points): 66 s on 16 vCPUs (AMD EPYC).", "Our DFT code, DD-RSH-CAM's screened stand-in single point with band energies (8 atoms, 60 k-points, bands at 2 k-points): 70 s on 16 vCPUs (AMD EPYC).", "Our DFT code, r²SCAN single point (8 atoms, 60 k-points): 7 s on 4 vCPUs (AMD EPYC).", "Our DFT code, HSE06 single point with band energies (8 atoms, 60 k-points, bands at 2 k-points): 55 s on 16 vCPUs (AMD EPYC).", "Our DFT code, r²SCAN single point with band energies (8 atoms, 128 k-points, bands at 4 k-points): 12 s on 4 vCPUs (AMD EPYC).", "Our DFT code, r²SCAN DFPT Γ-point phonons, permittivity and Born charges with their ground state (8 atoms, 96 k-points, further k-points of its own for the field's response): 36 s on 16 vCPUs (AMD EPYC).", "pydefect, finite-size charge corrections, 29 runs: 2 to 3 s each on 4 vCPUs, summing to 63 s.", "Its runs, timed or not, include those on the perfect crystal, and the semilocal search for the defect's structures."]}}